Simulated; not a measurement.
{"formula": "Ba2Pt4AgSn3", "space_group": "P-4m2", "property": "plasma frequency and Fermi velocity", "method": {"name": "r²SCAN", "program": "The DFT code and BoltzTraP2 26.3.1", "known_error": "In our tests on 28 metals, its plasma frequencies missed the measured ones by 13% in the median and were mostly too high, most of all in the magnets Fe and FeSn, at 1.7 and 2.6 times the measured."}, "notes": ["BoltzTraP2 interpolated the bands from 228 irreducible k-points. The sums over the Fermi surface are at 300 K, without spin–orbit coupling. The plasma frequency is Drude's, unscreened. All electrons are taken to have one mean free path λ, which isn't calculated. Correlations that make electrons heavier are left out."], "values": {"plasma_frequency_eV": 4.23, "rms_fermi_velocity_1e5_m_per_s": 5.86, "resistivity_times_mean_free_path_1e-16_ohm_m2": 16.5, "lowest_plasma_frequency_eV": 3.0, "highest_plasma_frequency_eV": 4.73, "resistivity_times_mean_free_path_along_best_axis_1e-16_ohm_m2": 13.1, "resistivity_times_mean_free_path_along_worst_axis_1e-16_ohm_m2": 34.1}, "structure": {"cell": {"a": 4.722, "c": 10.752}, "sites": [["Ba", "2g", 0, 0.5, 0.2522], ["Pt", "1a", 0, 0, 0], ["Pt", "1b", 0.5, 0.5, 0], ["Pt", "2g", 0, 0.5, 0.632], ["Ag", "1c", 0.5, 0.5, 0.5], ["Sn", "1d", 0, 0, 0.5], ["Sn", "2g", 0, 0.5, 0.8804]], "relaxed_in": "r²SCAN", "starting_structure": "a calculated one from the Alexandria database"}, "ground_state": {"method": "r²SCAN", "program": "dft", "energy_above_hull_meV_per_atom": 38, "magnetic_order": "none"}, "notes_on_the_results": {"notes": ["The plasma frequency is 4.73 eV in the ab plane and 3.00 along c, with a root mean square of 4.23. On their own k-mesh, these sums have 0.48 states per eV and atom at the Fermi level.", "The resistivity times λ is 13.1 × 10⁻¹⁶ Ω m² in the ab plane and 34.1 along c, with a harmonic mean of 16.5."]}, "run_times": {"this_property": ["r²SCAN single point with band energies (10 atoms, 196 k-points, bands at 40 k-points): 33 s on 4 vCPUs (AMD EPYC).", "r²SCAN single point with band energies, 4 runs (10 atoms, 196 k-points): from 16 s (bands at 98 k-points) to 49 s (bands at 320 k-points) on 16 vCPUs (AMD EPYC), summing to 2.3 min.", "BoltzTraP2, band interpolation and Boltzmann transport, 3 runs (10 atoms, 7 bands): from 3 s (40 irreducible k-points) to 4 s (228 irreducible k-points) on 4 vCPUs (AMD EPYC), summing to 10 s.", "Together these used 40 vCPU-minutes."]}}